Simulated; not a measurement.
{"formula": "Na2Rh2GeSe6", "space_group": "C2/m", "property": "band gap", "method": {"name": "HSE06, without phonons or spin–orbit coupling, but for the values that name the coupling", "program": "dft", "known_error": "In our tests on 13 compounds of Ru, Rh or Os without moments, to which it gave under 2.3 eV, HSE06's gap was always wider than the measured one, by 0.35 eV on average."}, "notes": ["HSE06's band edges were sought on its k-mesh, at points where the ground state's bands lie at or near their edges, and where its own levels pointed to a narrower gap. So a place that symmetry doesn't fix is usually taken from those bands, and is only rough.", "Coordinates of k are in the reciprocal axes of the conventional cell."], "values": {"band_gap_eV": 1.87, "gap_type": "indirect", "valence_top_at": "Γ", "conduction_bottom_at": "near k = (0.52, 0, −0.55)", "least_direct_gap_eV": 1.98, "least_direct_gap_at": "near k = (0.57, 0, −0.57)", "band_gap_with_spin_orbit_eV": 1.81}, "structure": {"cell": {"a": 6.408, "b": 11.186, "c": 7.21, "beta": 107.19}, "sites": [["Na", "4g", 0, 0.1645, 0], ["Rh", "4h", 0, 0.3325, 0.5], ["Ge", "2c", 0, 0, 0.5], ["Se", "4i", 0.2754, 0, 0.307], ["Se", "8j", 0.2349, 0.1717, 0.6933]], "relaxed_in": "r²SCAN", "starting_structure": "a calculated one from the Alexandria database"}, "ground_state": {"method": "r²SCAN", "program": "dft", "energy_above_hull_meV_per_atom": 7, "band_gap_eV": 1.42, "magnetic_order": "none"}, "notes_on_the_results": {"notes": ["The gap with spin–orbit coupling is HSE06's, less the 0.06 eV that the coupling takes from the gap in r²SCAN on this structure."]}, "run_times": {"this_property": ["HSE06 single point with band energies, 2 runs (11 atoms, 80 k-points): 33 s (bands at 1 k-point) and 46 s (bands at 10 k-points) on 16 vCPUs (Intel Xeon).", "r²SCAN+SOC single point with band energies (11 atoms, 36 k-points, with a search for the band edges over many further k-points): 26 s on 16 vCPUs (Intel Xeon).", "Together these used 28 vCPU-minutes.", "Of these, the runs added for a study of the band edges with spin–orbit coupling (methods run: r²SCAN+SOC) used 6.9 vCPU-minutes.", "A calculation may also rest on runs that weren't added for it."]}}